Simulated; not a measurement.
{"formula": "Rb2Pb2Si2O7", "space_group": "P-3m1", "property": "effective masses", "method": {"name": "r²SCAN without spin–orbit coupling or phonons, as the bare bands' conductivity masses, averaged over each edge's carriers at 300 K", "program": "The DFT code and BoltzTraP2 26.3.1", "known_error": "We have no test on bands as narrow as its holes', whose masses depend strongly on the functional, and whose real carriers often hop as small polarons, while in our tests the electrons' masses of 12 semiconductors were 8% off HSE06's."}, "notes": ["A carrier's mass is the harmonic mean over directions.", "The distance to the next band is the least at one k-point, among the states within 0.1 eV of the edge.", "Spin–orbit coupling on its heavy atoms can change the masses markedly.", "Coordinates of k are in the reciprocal axes of the conventional cell.", "The remaining notes are on the crystal's structure and ground state.", "The gap in r²SCAN is typically 20 to 30% too narrow, by our tests."], "caution": "Some of these results are doubtful; see the notes after them.", "values": {"electron_mass_mₑ": 0.58, "electron_masses_by_direction_mₑ": {"in the ab plane": 0.45, "along c": 1.4}, "electron_density_of_states_mass_mₑ": 1.0, "effective_density_of_conduction_states_at_300_K_per_cm3": 2.5e+19, "conduction_bottom_at": "K", "distance_to_the_next_conduction_band_eV": 1.92, "hole_mass_mₑ": 4.0, "hole_masses_by_direction_mₑ": {"in the ab plane": 2.9, "along c": 17}, "hole_density_of_states_mass_mₑ": 13, "effective_density_of_valence_states_at_300_K_per_cm3": 1.2e+21, "valence_top_at": "Γ", "distance_to_the_next_valence_band_eV": 0.0}, "structure": {"cell": {"a": 5.717, "c": 7.907}, "sites": [["Rb", "2d", "1/3", "2/3", 0.4127], ["Pb", "2d", "1/3", "2/3", 0.8923], ["Si", "2c", 0, 0, 0.2097], ["O", "1a", 0, 0, 0], ["O", "6i", 0.1559, 0.8441, 0.7256]], "relaxed_in": "r²SCAN", "starting_structure": "a calculated one, made by putting other elements into a structure from the Materials Project or the Crystallography Open Database and relaxing it with the learned potential PET-OMat"}, "ground_state": {"method": "r²SCAN", "program": "dft", "energy_above_hull_meV_per_atom": 0, "magnetic_order": "none"}, "notes_on_the_results": {"notes": ["HSE06 puts the valence top near k = (0.17, 0.17, 0), so the holes' masses may differ from these.", "With spin–orbit coupling the valence top is at a point near k = (0.21, 0.19, 0.04), so the holes' masses may differ from these."]}, "run_times": {"this_property": ["r²SCAN single point with band energies, 2 runs (13 atoms, 48 k-points): 8 s (bands at 38 k-points) and 9 s (bands at 11 k-points) on 4 vCPUs (Intel Xeon).", "r²SCAN single point with band energies, 4 runs (13 atoms, 48 k-points): from 8 s (bands at 264 k-points) to 13 s (bands at 320 k-points) on 16 vCPUs (AMD EPYC), summing to 43 s.", "BoltzTraP2, band interpolation and Boltzmann transport (13 atoms, 5 bands, 506 irreducible k-points): 16 s on 4 vCPUs (Intel Xeon).", "Together these used 14 vCPU-minutes."]}}